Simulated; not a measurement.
{"formula": "ZnGaAsS", "space_group": "R3m", "property": "point defect", "of": {"defect": "N on S's site"}, "method": {"name": "HSE06 supercell at one k-point, with the atoms held where r²SCAN left them after a search in PBEsol, and corrected for its size", "program": "VASP 6.6.1, with our DFT code for the band gap and the permittivities, and pydefect 0.10.1 for the correction"}, "notes": ["Charges from +1 to −1 were calculated, in a supercell of 48 atoms whose images lie 10.4 Å apart. There, at one mean-value k-point, away from Γ, VASP relaxed ten defect structures with PBEsol, and then, with r²SCAN, the best at each charge that the defect held. A relaxation stops, often at its first step in the second functional, once it is predicted to gain under 4 meV more in the first or 8 meV in the second, and that gain is counted. One that runs out of steps may have up to 50 meV left. The size correction (after Kumagai and Oba) uses a static permittivity of 10.7 to 11.1 by axis.", "Only the nearest neighbours are listed, so longer bonds may be left out.", "A shallow level's depth isn't the hybrid's own, since the model takes its mass and permittivity from the study in r²SCAN.", "The remaining notes are on the crystal's structure and ground state.", "The gap in r²SCAN is typically 20 to 30% too narrow, by our tests."], "caution": "Some of these results are doubtful; see the notes after them.", "structure": {"cell": {"a": 3.922, "c": 19.163}, "sites": [["Zn", "3a", 0, 0, 0], ["Ga", "3a", 0, 0, 0.4974], ["As", "3a", 0, 0, 0.8732], ["S", "3a", 0, 0, 0.3748]], "relaxed_in": "r²SCAN", "starting_structure": "a calculated one, made by putting other elements into a structure from the Materials Project or the Crystallography Open Database and relaxing it with the learned potential PET-OMat"}, "values": {"host_band_gap_eV": 1.92, "stable_charges": [0, -1], "transition_levels": [{"charges": "0/-1", "above_valence_band_eV": 0.04, "below_conduction_band_eV": 1.87, "kind": "shallow acceptor"}]}, "ground_state": {"method": "r²SCAN", "program": "our DFT code", "energy_above_hull_meV_per_atom": 40, "magnetic_order": "none"}, "notes_on_the_results": {"notes": ["VASP then ran HSE06 on two of the defect's structures and on the perfect cell, with the atoms held. Those are the states that were stable in r²SCAN or might become so, and the hybrid hasn't tested any other charge. The valence-band top is the perfect cell's highest level, moved by r²SCAN's step from its k-point to the true top, and the gap of 1.9 eV is HSE06's by our DFT code.", "As the Fermi level rises through the gap, the defect's charge goes from 0 to −1. (0/−1) is shallow: no deeper state of its hole was found, and a hydrogen-like model with a calculated band mass of 0.39 free-electron masses binds it by roughly 0.045 eV. No positive state was found to be stable in the gap.", "Counting from the valence-band top, the study from r²SCAN's energies, in the same gap, has (0/−1) shallow, about 0.045 eV from the valence-band top by a hydrogen-like model.", "At a charge of −1, it has 1 Ga at 1.95 Å and 3 Zn at 2.01 Å, where S had 1 Ga at 2.35 Å and 3 Zn at 2.40 Å.", "In HSE06 some of the charge is in a band at a charge of 0, so that state is left out.", "These further numbers aren't settled. A state at a charge of 0 isn't counted, since some of the charge is in a band. If it is counted, then by HSE06's own states, at 0 and −1, (0/−1) lies 0.03 eV above the valence-band top. The energy of so spread a hole depends on the cell. At its one k-point, the perfect crystal's highest filled level lies 0.36 eV below the valence-band top, and the hole gains up to 0.13 eV by exchange with itself."], "on_the_method": {"known_error": "Only two deep acceptors' levels were checked, which were 0.06 and 0.13 eV deeper than measured."}}, "run_times": {"this_property": ["Our DFT code, r²SCAN single point (4 atoms, 108 k-points): 7 s on 4 vCPUs (Intel Xeon).", "Our DFT code, HSE06 single point with band energies (4 atoms, 196 k-points, bands at 1 k-point): 32 s on 16 vCPUs (AMD EPYC).", "Our DFT code, r²SCAN single point with band energies (4 atoms, 256 k-points, bands at 4 k-points): 6 s on 4 vCPUs (AMD EPYC).", "Our DFT code, r²SCAN DFPT Γ-point phonons, permittivity and Born charges with their ground state (4 atoms, 256 k-points, 864-point k-mesh for the density and further k-points of its own for the field's response): 91 s on 4 vCPUs (AMD EPYC).", "pydefect, finite-size charge corrections, 10 runs: 2 to 3 s each on 4 vCPUs, summing to 27 s.", "Its runs, timed or not, include those on the perfect crystal, and the semilocal search for the defect's structures."]}}